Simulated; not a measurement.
{"formula": "Sr2Zn3AlSi4", "space_group": "P-4m2", "property": "electric field gradients and quadrupole couplings", "method": {"name": "r²SCAN", "program": "dft", "known_error": "In our tests on 74 crystals, 83 quadrupole couplings of various elements lay typically 10% from the measured ones, and within 25% four times in five, though small ones can be far off."}, "notes": ["The gradients are for atoms at rest. Vzz is the tensor's principal value of largest size. A coupling is the size of eQVzz/h, for the isotope's tabulated quadrupole moment Q (Stone, IAEA, INDC(NDS)-0833, 2021). A site's number counts its element's sites in the structure's order."], "structure": {"cell": {"a": 4.326, "c": 10.374}, "sites": [["Sr", "2g", 0, 0.5, 0.2567], ["Zn", "1a", 0, 0, 0], ["Zn", "2g", 0, 0.5, 0.6283], ["Al", "1b", 0.5, 0.5, 0], ["Si", "1c", 0.5, 0.5, 0.5], ["Si", "1d", 0, 0, 0.5], ["Si", "2g", 0, 0.5, 0.8665]], "relaxed_in": "r²SCAN", "starting_structure": "a calculated one from the Alexandria database"}, "values": {"sites": {"Sr": {"Vzz_1e21_V_per_m2": 1.82, "asymmetry": 0.17, "isotope": "87Sr", "quadrupole_coupling_size_MHz": 13.4, "highest_NQR_line_MHz": 2.23}, "Zn1": {"Vzz_1e21_V_per_m2": -1.94, "asymmetry": 0.0, "isotope": "67Zn", "quadrupole_coupling_size_MHz": 5.73, "highest_NQR_line_MHz": 1.72}, "Zn2": {"Vzz_1e21_V_per_m2": -1.4, "asymmetry": 0.17, "isotope": "67Zn", "quadrupole_coupling_size_MHz": 4.13, "highest_NQR_line_MHz": 1.23}, "Al": {"Vzz_1e21_V_per_m2": -1.35, "asymmetry": 0.0, "Vzz_axis": "along c", "isotope": "27Al", "quadrupole_coupling_size_MHz": 4.8, "highest_NQR_line_MHz": 1.44}, "Si1": {"Vzz_1e21_V_per_m2": -5.05, "asymmetry": 0.0}, "Si2": {"Vzz_1e21_V_per_m2": -5.08, "asymmetry": 0.0}, "Si3": {"Vzz_1e21_V_per_m2": -0.06, "asymmetry": 0.5}}}, "ground_state": {"method": "r²SCAN", "program": "dft", "energy_above_hull_meV_per_atom": 48, "magnetic_order": "none"}, "notes_on_the_results": {"notes": ["By Löwdin's projections, Al's p orbital along the axis of Vzz holds 0.73 electrons, and the two across it 0.70 each on average. These counts move charge from anions to cations, so they compare only between sites with like neighbours, and to about 0.03 electron. In our tests an imbalance of under 0.2 electron followed the gradient poorly.", "At Sr, Zn1, Zn2, Si1, Si2 and Si3, a coarser mesh of k-points may change the gradient by up to a quarter, or by 0.04 × 10²¹ V/m² where it is small."]}, "run_times": {"this_property": ["r²SCAN single point with electric field gradients (10 atoms, 2,000 k-points): 17 s on 16 vCPUs (AMD EPYC).", "r²SCAN single point with electric field gradients (10 atoms, 968 k-points): 21 s on 4 vCPUs (AMD EPYC).", "r²SCAN single point (10 atoms, 432 k-points): 18 s on 4 vCPUs (AMD EPYC).", "Together these used 7.1 vCPU-minutes."]}}